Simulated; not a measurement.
{"material": "amorphous SiO₂/largely crystalline HfO₂ with an oxide layer of 50% Ge and 50% Sr", "family": "dipole layers between amorphous silica and largely crystalline hafnia", "design": {"dopant": "Ge", "codopant": "Sr", "share": 50}, "added_cations_1e14_per_cm2": {"Ge": 3.63, "Sr": 3.63}, "method": "Learned potentials made this structure. NEP89 quenched the two films, and PET-MAD relaxed them, and then, with every mass set to 25 u, melted the middle of the stack at 5000 K, held it at 3200 K for 4.5 ps, cooled it to 1400 K in 9 ps and then to 100 K, and relaxed it. r²SCAN at 500 eV (PAW, Γ point, dipole correction) then relaxed it for up to 12 steps, towards 0.12 eV/Å. Atoms tagged 0 stayed where the potentials put them, and those tagged 2 moved as one body. The undoped stacks' and crystalline oxides' values were calculated beforehand in the DFT code, with the same PAW files. A threshold shift is the vacuum step of a blank, which is the same stack with a layer of HfO₂, less this stack's.", "check_against_measurements": "This method missed its check: for six elements, differences between mean shifts were 0.32 V off, where 0.25 was allowed and predicting no change gives 0.44. That supports a large change's direction, and not its size. The other quantities are unchecked. No measured shift was compared for Ge. Measured with Sr alone, in other stacks: the most negative of five caps of unknown dose (Kirsch et al., Applied Physics Letters, 2008), whose shifts were 0.25 to 0.6 V in size (Sivasubramani et al., VLSI Symposium 2007).", "limits": "There is no silicon channel, gate metal or fixed charge, and the layer was put at the interface by hand. The potentials have no explicit long-range electrostatics. PET-MAD's energies favour large dipoles more than r²SCAN's do, so it probably exaggerates differences between layers. The slab's free faces can set its gap. The melt's height is fixed by an assumed volume for each oxide, which the added thickness mostly repeats.", "note": "This is one small glass. Its step scatters from glass to glass by 0.6 to 1.2 V, depending on the layer, so only the mean of many is a prediction. A state's shares are as the DFT code divides it among the atoms, and another division would give other shares.", "zero_of_the_shifts": "The blank only adds HfO₂ to HfO₂, which should shift nothing, yet its vacuum step lies 0.26 ± 0.05 V from that of the stack with no layer, for an unknown cause. So the zero of these shifts is unsure by about that much, and those from the blank were mostly more negative than the measured ones.", "threshold_shift_of_all_cells_V": {"mean": -0.64, "standard_error": 0.074, "cells": 128, "mean_from_the_stack_with_no_layer": -0.375}, "r2SCAN": {"vacuum_step_hafnia_less_silica_eV": -0.397, "slab_gap_eV": 3.494, "highest_filled_state_shares": {"Si": 0.0, "O": 0.95, "Hf": 0.05, "Ge": 0.0, "Sr": 0.0}, "lowest_empty_state_shares": {"Si": 0.08, "O": 0.6, "Hf": 0.03, "Ge": 0.25, "Sr": 0.04}, "threshold_shift_V": -1.387, "largest_force_left_eV_per_angstrom": 0.107, "dopants": {"Ge": {"effective_coordination_number": 4.17, "oxygen_bond_angstrom": 1.784, "share_of_its_oxygens_on_Si": 0.31, "share_of_its_oxygens_on_Hf": 0.62}, "Sr": {"effective_coordination_number": 4.54, "oxygen_bond_angstrom": 2.504, "share_of_its_oxygens_on_Si": 0.47, "share_of_its_oxygens_on_Hf": 0.67}}, "Si_O_Si_bridges": 43, "oxygens_on_one_Si": 10, "O_O_bonds": 0}, "structure_from_the_learned_potentials": {"cell_angstrom": [10.5, 10.5, 29.0], "elements": "Si Si Si O O Si O Si O O O O O Si O Si O Si O O O Si O O Si O O O O O Si Si Si O Si Si O Si O O O O Si O Si O O O O O Si Si O O O Si Si O O O Si O O Si O O O O O O O O O O Hf O Hf Hf Hf O O Hf O O O O O O Hf Hf O Hf Hf O O Hf Hf O O Hf Hf Hf O O O Hf O Hf O Hf Hf O O O O O Hf O O Hf O O O O O O O O O O Hf O O O O O Hf O O Hf O O O Hf O O Ge O O O O O Sr Sr O Sr Sr Ge O O O Ge Ge O", "tags": "01111111100001010101110111110010001100111110011111000000000100001001011121112222112112211221212212122121211122121112112211112121121122212122222111111111111111111111", "positions_angstrom": [[6.223, 4.49, 6.546], [6.365, 4.317, 9.643], [8.636, 2.634, 10.411], [2.66, 3.913, 18.105], [8.624, 8.11, 14.891], [1.919, 5.276, 10.487], [0.933, 5.054, 9.221], [2.204, 8.855, 12.369], [9.946, 5.532, 14.524], [4.187, 0.811, 5.895], [7.568, 8.087, 5.997], [6.368, 3.982, 8.074], [7.666, 4.291, 5.798], [5.535, 10.202, 15.078], [9.73, 7.758, 7.478], [5.214, 2.273, 13.642], [4.166, 2.169, 8.089], [7.529, 0.639, 12.134], [9.373, 4.705, 7.732], [8.641, 1.802, 11.803], [4.802, 1.148, 14.753], [0.865, 9.804, 14.843], [4.89, 8.663, 6.35], [1.673, 9.974, 13.418], [8.422, 9.665, 14.598], [5.832, 5.795, 9.868], [7.996, 7.192, 10.603], [7.009, 10.46, 10.772], [3.679, 10.112, 8.189], [10.27, 10.38, 7.206], [7.5, 0.182, 9.239], [9.988, 9.17, 8.22], [6.169, 7.696, 6.806], [6.127, 0.39, 8.371], [6.539, 7.26, 10.015], [4.032, 2.8, 10.944], [9.416, 6.224, 5.449], [9.2, 7.764, 5.943], [10.108, 3.163, 10.138], [1.228, 5.36, 11.925], [2.817, 9.304, 10.91], [0.874, 8.183, 11.579], [1.761, 8.303, 10.097], [8.571, 9.499, 8.897], [10.389, 3.931, 8.745], [5.514, 7.916, 11.226], [8.222, 1.637, 9.204], [7.809, 4.026, 10.356], [2.432, 6.819, 9.986], [8.188, 9.965, 13.009], [9.216, 4.729, 6.102], [3.746, 9.859, 6.569], [6.428, 7.874, 8.429], [5.076, 3.48, 5.94], [2.205, 9.547, 6.028], [0.645, 10.102, 5.872], [0.906, 2.618, 6.203], [0.977, 9.071, 8.84], [0.717, 1.18, 5.401], [5.486, 3.301, 10.511], [3.995, 2.358, 6.469], [5.842, 6.102, 6.508], [2.51, 2.918, 6.077], [4.596, 0.791, 8.852], [4.075, 1.25, 10.352], [0.59, 2.769, 7.823], [10.373, 3.712, 5.526], [2.98, 3.981, 10.527], [10.183, 8.895, 5.177], [9.858, 10.451, 14.892], [6.374, 1.489, 12.838], [7.164, 10.389, 15.364], [9.703, 4.802, 22.0], [9.299, 0.542, 18.266], [7.793, 4.936, 18.349], [0.848, 6.16, 19.996], [0.954, 0.666, 22.293], [6.203, 8.575, 23.39], [2.699, 3.328, 23.393], [6.203, 10.049, 22.001], [2.865, 6.506, 18.287], [9.764, 2.292, 19.573], [6.202, 2.076, 21.808], [0.9, 3.467, 19.912], [0.898, 8.725, 19.993], [4.451, 2.032, 23.766], [0.953, 2.037, 23.766], [4.373, 0.958, 20.056], [6.138, 2.441, 19.708], [9.703, 3.33, 23.393], [2.704, 10.052, 22.007], [9.755, 7.518, 19.576], [6.2, 3.327, 23.392], [3.568, 1.478, 17.593], [0.953, 7.285, 23.766], [9.706, 8.579, 23.395], [4.661, 10.262, 18.335], [2.703, 2.079, 21.807], [5.761, 3.62, 14.338], [4.453, 0.665, 22.292], [4.45, 5.913, 22.286], [9.99, 6.92, 15.985], [6.206, 7.325, 21.804], [4.513, 6.229, 20.186], [7.949, 2.032, 23.764], [0.781, 10.076, 18.452], [2.703, 9.339, 18.264], [2.64, 2.355, 19.581], [7.954, 7.282, 23.759], [0.952, 5.918, 22.29], [6.312, 7.622, 19.707], [0.949, 4.479, 23.819], [6.185, 6.33, 18.216], [9.692, 3.723, 17.912], [6.08, 3.807, 18.151], [4.451, 4.473, 23.814], [0.958, 4.96, 18.344], [7.993, 6.199, 20.081], [9.709, 2.081, 21.809], [2.704, 8.577, 23.393], [8.205, 8.815, 19.855], [4.341, 3.508, 19.921], [1.094, 1.665, 17.97], [7.995, 3.442, 19.778], [7.951, 4.474, 23.815], [9.41, 6.23, 17.901], [9.705, 10.051, 22.006], [6.489, 9.162, 18.269], [5.682, 6.366, 13.836], [6.202, 4.799, 22.001], [2.777, 7.792, 19.776], [10.253, 8.518, 17.702], [4.454, 7.28, 23.759], [2.702, 7.328, 21.806], [9.714, 7.331, 21.807], [4.572, 8.757, 19.803], [7.952, 5.914, 22.288], [0.93, 0.859, 20.17], [2.7, 4.801, 22.004], [7.953, 0.663, 22.293], [4.455, 9.722, 23.817], [7.951, 9.723, 23.818], [0.955, 9.727, 23.823], [4.426, 5.038, 18.473], [4.001, 2.66, 12.599], [4.725, 9.585, 16.313], [5.898, 5.165, 15.239], [5.462, 9.225, 13.767], [1.138, 5.807, 16.477], [1.548, 2.78, 15.351], [1.701, 0.003, 16.049], [7.457, 5.007, 16.052], [1.957, 4.859, 14.222], [9.513, 6.6, 12.272], [4.452, 5.428, 16.187], [3.117, 7.682, 16.227], [9.414, 3.352, 15.509], [5.088, 7.746, 12.9], [6.387, 1.043, 18.261], [3.259, 7.801, 13.112], [0.902, 8.207, 15.113], [7.752, 10.331, 18.859], [2.151, 1.709, 16.551], [7.873, 0.975, 20.247]]}, "structure_after_r2SCAN": {"cell_angstrom": [10.5, 10.5, 29.0], "elements": "Si Si Si O O Si O Si O O O O O Si O Si O Si O O O Si O O Si O O O O O Si Si Si O Si Si O Si O O O O Si O Si O O O O O Si Si O O O Si Si O O O Si O O Si O O O O O O O O O O Hf O Hf Hf Hf O O Hf O O O O O O Hf Hf O Hf Hf O O Hf Hf O O Hf Hf Hf O O O Hf O Hf O Hf Hf O O O O O Hf O O Hf O O O O O O O O O O Hf O O O O O Hf O O Hf O O O Hf O O Ge O O O O O Sr Sr O Sr Sr Ge O O O Ge Ge O", "tags": "01111111100001010101110111110010001100111110011111000000000100001001011121112222112112211221212212122121211122121112112211112121121122212122222111111111111111111111", "positions_angstrom": [[6.223, 4.49, 6.546], [6.364, 4.332, 9.639], [8.623, 2.646, 10.386], [2.362, 3.964, 17.677], [8.252, 8.154, 14.828], [2.019, 5.297, 10.351], [0.895, 5.098, 9.191], [2.045, 8.894, 12.288], [9.674, 5.475, 14.182], [4.187, 0.811, 5.895], [7.568, 8.087, 5.997], [6.368, 3.982, 8.074], [7.666, 4.291, 5.798], [5.291, 10.302, 14.852], [9.73, 7.758, 7.478], [5.101, 2.385, 13.505], [4.166, 2.169, 8.089], [7.405, 0.69, 12.066], [9.373, 4.705, 7.732], [8.567, 1.827, 11.778], [4.608, 1.28, 14.585], [0.543, 9.818, 14.577], [4.89, 8.663, 6.35], [1.398, 10.07, 13.19], [8.141, 9.697, 14.492], [5.786, 5.788, 9.867], [7.89, 7.241, 10.611], [6.933, 10.517, 10.697], [3.679, 10.112, 8.189], [10.27, 10.38, 7.206], [7.507, 0.199, 9.205], [9.988, 9.17, 8.22], [6.169, 7.696, 6.806], [6.127, 0.39, 8.371], [6.451, 7.281, 9.999], [4.021, 2.825, 10.827], [9.416, 6.224, 5.449], [9.2, 7.764, 5.943], [10.107, 3.181, 10.148], [1.42, 5.346, 11.822], [2.754, 9.325, 10.87], [0.831, 8.1, 11.435], [1.788, 8.279, 10.03], [8.571, 9.499, 8.897], [10.389, 3.931, 8.745], [5.348, 7.984, 11.06], [8.249, 1.651, 9.166], [7.826, 4.067, 10.333], [2.512, 6.833, 9.831], [7.983, 9.968, 12.9], [9.216, 4.729, 6.102], [3.746, 9.859, 6.569], [6.428, 7.874, 8.429], [5.076, 3.48, 5.94], [2.205, 9.547, 6.028], [0.645, 10.102, 5.872], [0.906, 2.618, 6.203], [0.977, 9.071, 8.84], [0.717, 1.18, 5.401], [5.522, 3.257, 10.467], [3.995, 2.358, 6.469], [5.842, 6.102, 6.508], [2.51, 2.918, 6.077], [4.596, 0.791, 8.852], [4.058, 1.248, 10.334], [0.59, 2.769, 7.823], [10.373, 3.712, 5.526], [3.046, 3.997, 10.25], [10.183, 8.895, 5.177], [9.573, 10.505, 14.735], [6.27, 1.587, 12.734], [6.898, 10.482, 15.21], [9.402, 4.889, 21.589], [9.002, 0.576, 17.847], [7.516, 4.998, 17.984], [0.595, 6.247, 19.615], [0.653, 0.754, 21.882], [5.902, 8.662, 22.979], [2.398, 3.416, 22.982], [5.902, 10.136, 21.59], [2.576, 6.556, 17.898], [9.476, 2.343, 19.157], [5.901, 2.164, 21.397], [0.6, 3.542, 19.501], [0.585, 8.811, 19.624], [4.15, 2.119, 23.354], [0.652, 2.124, 23.354], [4.084, 1.034, 19.669], [5.844, 2.504, 19.294], [9.402, 3.418, 22.982], [2.403, 10.139, 21.596], [9.474, 7.586, 19.2], [5.899, 3.415, 22.981], [3.264, 1.515, 17.249], [0.652, 7.372, 23.355], [9.405, 8.667, 22.983], [4.353, 10.298, 18.004], [2.402, 2.166, 21.396], [5.717, 3.72, 14.146], [4.151, 0.752, 21.881], [4.149, 6.001, 21.875], [9.662, 6.878, 15.632], [5.905, 7.413, 21.392], [4.222, 6.291, 19.78], [7.648, 2.12, 23.353], [0.481, 10.123, 18.058], [2.413, 9.387, 17.923], [2.345, 2.424, 19.184], [7.653, 7.37, 23.348], [0.651, 6.006, 21.879], [6.016, 7.678, 19.305], [0.648, 4.566, 23.408], [5.884, 6.391, 17.813], [9.394, 3.748, 17.502], [5.798, 3.87, 17.736], [4.15, 4.561, 23.403], [0.661, 5.02, 17.976], [7.691, 6.272, 19.684], [9.408, 2.169, 21.398], [2.402, 8.665, 22.981], [7.926, 8.878, 19.421], [4.044, 3.576, 19.505], [0.77, 1.729, 17.572], [7.703, 3.493, 19.378], [7.65, 4.562, 23.404], [9.19, 6.236, 17.577], [9.404, 10.139, 21.595], [6.176, 9.216, 17.884], [5.576, 6.488, 13.595], [5.901, 4.886, 21.589], [2.462, 7.845, 19.384], [10.021, 8.527, 17.311], [4.153, 7.368, 23.348], [2.4, 7.416, 21.395], [9.412, 7.418, 21.396], [4.276, 8.805, 19.44], [7.65, 6.001, 21.877], [0.633, 0.941, 19.762], [2.398, 4.889, 21.593], [7.651, 0.751, 21.882], [4.154, 9.809, 23.406], [7.65, 9.811, 23.407], [0.654, 9.815, 23.412], [4.13, 5.097, 18.078], [3.891, 2.791, 12.47], [4.4, 9.615, 15.979], [5.722, 5.31, 14.982], [5.29, 9.42, 13.475], [0.884, 5.861, 16.104], [1.276, 2.69, 14.938], [1.417, -0.049, 15.791], [7.29, 5.202, 15.769], [1.935, 4.81, 14.126], [9.565, 6.315, 11.913], [4.174, 5.481, 15.787], [2.747, 7.779, 15.884], [9.137, 3.291, 15.13], [4.935, 7.877, 12.741], [6.077, 1.103, 17.851], [3.118, 7.908, 13.079], [0.528, 8.208, 14.685], [7.447, 10.392, 18.441], [1.865, 1.698, 16.195], [7.572, 1.035, 19.827]]}, "run_times": ["melt and quench of 2 cells with the learned potential PET-MAD, 64 runs (164 atoms): 3,518 to 6,139 s each on 4 vCPUs (AMD EPYC).", "r²SCAN relaxation, 128 runs (164 atoms): 112 to 991 s each on 16 vCPUs (AMD EPYC, Intel Xeon).", "HSE06 single point, 4 runs (164 atoms): 433 to 729 s each on 16 vCPUs (AMD EPYC, Intel Xeon)."]}